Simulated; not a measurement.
{"formula": "CuZnO(AsO4)", "space_group": "Pnnm", "property": "refractive index and optical absorption", "method": {"name": "r²SCAN by independent particles, moved to HSE06's gap, without excitons, local fields, phonons or spin–orbit coupling", "program": "dft"}, "notes": ["The onsets share the error of HSE06's gap. In our one test on a compound with trivalent Cu, Ag or Au, the mixed-valent AgO, HSE06's gap was a few tenths of an eV narrower than the measured one, though it often overstates other metals' gaps between d levels.", "The remaining notes are on the crystal's structure and ground state.", "The gap of an oxide of Zn, Cd, In or tetravalent Sn in r²SCAN is often half the real one."], "caution": "Some of these results are doubtful; see the notes after them.", "values": {"refractive_index_at_long_wavelengths": 2.2, "electronic_permittivity": 4.86, "refractive_index_at_589_nm": 2.75, "refractive_index_at_589_nm_by_polarisation": {"along a": 3.23, "along b": 2.25, "along c": 2.7}, "birefringence_at_long_wavelengths": 0.388, "birefringence_at_589_nm": 0.981, "abbe_number": null, "onset_of_direct_absorption_at_1_per_μm_eV": 2.17, "onset_above_band_gap_eV": 0.05, "onset_of_direct_absorption_at_10_per_μm_eV": 2.43, "direct_absorption_at_589_nm_per_μm": 0, "efficiency_of_an_ideal_solar_cell_0.5_μm_thick_by_direct_absorption_percent": 18.6}, "structure": {"cell": {"a": 8.566, "b": 8.685, "c": 5.723}, "sites": [["Cu", "4e", 0, 0, 0.2451], ["Zn", "4g", 0.3514, 0.1109, 0], ["As", "4g", 0.272, 0.7466, 0], ["O", "4g", 0.1155, 0.0671, 0], ["O", "4g", 0.3755, 0.5723, 0], ["O", "4g", 0.4049, 0.8898, 0], ["O", "8h", 0.1617, 0.7518, 0.239]], "relaxed_in": "r²SCAN", "starting_structure": "a calculated one from the Alexandria database"}, "ground_state": {"method": "r²SCAN", "program": "dft", "energy_above_hull_meV_per_atom": 51, "magnetic_order": "none"}, "notes_on_the_results": {"notes": ["The shift to HSE06's gap, of 1.41 eV, is probably set by d or f levels. It would then be false for the other transitions, and this spectrum far from the real one.", "Every transition is moved up by 1.41 eV, which makes the least direct gap 2.17 eV, as in HSE06. The band gap in HSE06 is 2.12 eV, and without phonons nothing is absorbed between the two.", "The transition across r²SCAN's least direct gap, at Γ, is weak: its Kane energy 2|p|²/m is 0.15 eV, as a mean over polarisations (0.46 along a, 0.00 along b and 0.00 along c). No transition at that point up to 3.0 eV higher has a mean Kane energy of 1 eV.", "Some polarisation reaches 1 per μm at 2.17 eV, and at 2.35 eV all of them do, a spread of 0.18 eV. By axis, it is first reached at 2.17 eV along a, 2.27 eV along b and 2.35 eV along c.", "Up to 9 eV, the mean ε₂, smoothed by 0.1 eV, has 5 peaks, of which the lowest in energy and the most prominent are 7.7 at 2.7 eV, 2.0 at 4.5 eV, 1.9 at 5.4 eV and 2.0 at 7.7 eV.", "The mean index rises by 0.6526 from 656 to 486 nm, for an Abbe number of 2.7, which doesn't count, since the crystal absorbs at or near those wavelengths.", "Sunlight (AM1.5G) offers 12.1 mA/cm² above the band gap of 2.12 eV, of which a film 500 nm thick on a mirror, with no reflection at its front, absorbs 11.1 by direct transitions. With only the radiative loss of a perfect absorber with that gap, a film's efficiency would be 18.6%. That is as uncertain as the absorption near the edge.", "The shift exceeds the gap that it corrects, so the strength of the absorption near the edge is uncertain. Local fields, which are strong in a molecule or a molecular ion, would lower the index most along its bonds, and can halve the birefringence.", "If this gap lies between the filled and the empty d levels of Cu, HSE06 may overstate it, since in pyrite it sets such levels over 1 eV farther apart than GW does (Zhang and Jiang, 2021, Front. Chem. 9, 747972). The onsets would then be too high, and the index too low.", "In hindsight, the test on AgO probably shows no error of HSE06's."], "on_the_method": {"known_error": "In our test on pyrite, in which so large a shift was set by d levels, this method put the edge of absorption over 1 eV too high."}}, "run_times": {"this_property": ["HSE06 single point with band energies (32 atoms, 54 k-points, bands at 7 k-points): 54 s on 32 vCPUs (AMD EPYC).", "r²SCAN single point with independent-particle optics (32 atoms, 72 k-points, 36-point k-mesh for the optics, 245 bands, k·p interpolation between the k-points): 36 s on 16 vCPUs (AMD EPYC).", "r²SCAN single point with independent-particle optics (32 atoms, 72 k-points, 1 k-point for the optics, 41 empty bands): 23 s on 16 vCPUs (AMD EPYC).", "Together these used 45 vCPU-minutes."]}}